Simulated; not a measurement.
{"formula": "Cs2RbCrH6", "space_group": "Fm-3m", "property": "orbital make-up of the electronic states", "method": {"name": "r²SCAN, with Löwdin's projections of the states", "program": "our DFT code", "known_error": "In our tests on 61 crystals, our DFT code and VASP agreed within 0.05 eV on a centre and 1 point on a share nine times in ten, but another choice of orbitals often changes a share by 10 to 60% of itself, and typically moves a centre by 0.1 eV, or by 0.3 for an early metal's d and 0.7 for a metal's p."}, "notes": ["Our DFT code projects the states on free atoms' orbitals, made orthogonal by Löwdin's method, and our own script averages over energy, so counts and shares are approximate.", "A shell's centre is the mean energy of the middle 80% of its filled states, over all its element's atoms, and its marks are the means around their 10% and 90% points. Its count includes its share of the bonds, so a formally empty shell has one too.", "The shares of the highest filled and the lowest empty state are means over any states that are degenerate with them. Those within 0.3 eV can differ, since a flatter band nearby can outweigh that state.", "The empty d shell of Cs isn't projected on, so the other atoms' shares take in part of that weight.", "These states are calculated without spin–orbit coupling, which would split Cs 5p and Rb 4p.", "The remaining notes are on the crystal's structure and ground state.", "r²SCAN can choose the wrong magnetic order, or give one to a crystal that really has none."], "caution": "Some of these results are doubtful; see the notes after them.", "structure": {"cell": {"a": 9.056}, "sites": [["Cs", "8c", 0.25, 0.25, 0.25], ["Rb", "4a", 0, 0, 0], ["Cr", "4b", 0.5, 0.5, 0.5], ["H", "24e", 0.3059, 0, 0]], "relaxed_in": "r²SCAN", "starting_structure": "a calculated one from the Alexandria database"}, "values": {"filled_shells": {"Cs 5p": {"electrons_per_atom": 6.0, "centre_eV": -8.03, "lower_mark_eV": -8.3, "upper_mark_eV": -7.7}, "Rb 4p": {"electrons_per_atom": 6.0, "centre_eV": -11.08, "lower_mark_eV": -11.1, "upper_mark_eV": -11.0}, "Cr 3d": {"electrons_per_atom": 4.8, "centre_eV": -0.59, "lower_mark_eV": -1.9, "upper_mark_eV": 0.0}, "H 1s": {"electrons_per_atom": 1.4, "centre_eV": -1.51, "lower_mark_eV": -3.5, "upper_mark_eV": -1.0}}, "shares_within_0.3_eV_of_the_valence_band_top_percent": {"Cr 3d": 99, "the rest": 1}, "shares_within_0.3_eV_of_the_conduction_band_bottom_percent": {"Cr 3d": 42, "H 1s": 14, "the rest": 44}, "shares_of_the_highest_filled_state_percent": {"Cr 3d": 99, "the rest": 1}, "shares_of_the_lowest_empty_state_percent": {"Cr 3d": 45, "the rest": 55}}, "ground_state": {"method": "r²SCAN", "program": "our DFT code", "energy_above_hull_meV_per_atom": 0, "magnetic_order": "antiferromagnetic"}, "notes_on_the_results": {"notes": ["Energies are from the valence-band top, and states are counted down to −12 eV, or −17 for Cs 5p, Rb 4p and Cr 3d. A shell may have gaps between its marks, so its centre is a mean and needn't be a level. Weight in a distant band can pull a mark far out, and the centre too.", "The highest energy at which Cs 5p holds most of the states is −7.74 eV, and the next band begins 3.55 eV above that. The highest energy at which Rb 4p holds most of the states is −11.04 eV, and the next band begins 2.55 eV above that.", "The rest of the states lies in shells that aren't named, such as most elements' outer s, or in no orbital, as between the atoms. At the conduction-band bottom it is so large that the named shells are a poor description. Most metals' empty p shells aren't projected on, so their neighbours' counts and shares take in part of that weight.", "The remaining notes are on the crystal's structure and ground state.", "Without a U, the gap in r²SCAN of a compound with moments on an open d shell can be several times too narrow."]}, "run_times": {"this_property": ["Our DFT code, r²SCAN single point with density of states (20 atoms, 5×5×5 k-mesh, 10×10×10 k-mesh for the density of states, spin-polarised): 22 s on 16 vCPUs (AMD EPYC)."]}}